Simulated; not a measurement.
{"film": "Mo", "face": "Mo(111)", "precursor": "MoCl4", "co_reactants": ["NH3"], "about": "A calculated cycle of thermal atomic layer deposition (ALD), in growth on one face of the film itself, so it says nothing of nucleation on another material. Its values are calculated, and use a measurement only where they say so. The precursor and the process may never have been tried, and volatility wasn't calculated. * marks an adsorbed species, (g) a gas and (s) a solid. Formulas show which atoms are joined, and no multiple bonds.", "caveat": "In rev-vdW-DF2's tests of this slab with Cl, CO and an adatom, a finer k-mesh than the energies' moved an energy of adsorption by up to 0.03 eV (1.5%), a wider cell (where the site was the same) by 0.010 eV (0.6%), and more held layers by 0.06 eV (3.7%), where the percentages are of those energies' mean size.", "series": ["Thermal ALD on Mo(111) with NH3, in which the metal's precursor changes", "Thermal ALD on Mo(111) from MoCl4, in which the co-reactant changes", "Thermal ALD from MoCl4 and NH3, in which the film or its face changes"], "conditions": "MoCl4 at 10 Pa for 2 s, then NH3 at 100 Pa for 10 s, each followed by 5 s in vacuum. Single MoCl4 units are in equilibrium with larger molecules, which are taken to land as such units with no barrier.", "method": {"slab": "The slab was cut from the crystal at rev-vdW-DF2's lattice (a = 3.149 Å), and is 9.7 Å thick, with its lowest 50% of atoms held. In rev-vdW-DF2 its surface energy is 8% above that of the lowest face that was tried, (110).", "dft": "Plane-wave PAW DFT in our DFT code. Each adsorbed fragment and each step was calculated alone on a slab about 11 to 14 Å wide. Learned potentials proposed poses and paths, and rev-vdW-DF2 gave the structures and the adsorbates' harmonic vibrations. r²SCAN+rVV10, optB88-vdW and RPBE are single points on those. optB88-vdW is close kin to rev-vdW-DF2, so their agreement shows little. RPBE has no dispersion, and can leave a molecule unbound on those structures, which acts as a false barrier to its landing, so its kinetics means little for bulky precursors.", "network": "The steps were listed by rule: the loss of each ligand, the scissions of small fragments, chosen transfers of H and of ligands, and the ways to volatile products. A step outside that list may be faster. A metal complex or silane that any of our cycles doses is taken only in the pose in which it lands, even where a step makes it on the face. Some have a form that is lower by 0.2 to about 2 eV, so such a step can be far too slow.", "rates": "Harmonic transition-state theory, on the adsorbates' own modes less a saddle's lowest, with those under 50 cm⁻¹ raised to that, and ideal gases with their full entropy. There's no tunnelling, and equivalent paths count once. Diffusion and a molecule's landing in its adsorbed state are assumed to have no barrier. An atom joins or leaves a solid, with no barrier, as a bare adatom. On a flat face a lone one usually lies well above the solid, so the last ligand may leave more easily at a real step or island. A metal atom can also do so with one of the face's O, as at a kink, and in a further run with one halogen. Either can give etching, which may or may not be real. Where DFT's layers of a compound film's own elements, or of Al or Zn, gather into islands, atoms also pass straight between those and the solids, which can speed etching as well as growth, though a step's values are a lone adatom's. Other atoms first have to leave theirs.", "simulation": "Our own mean-field rate equations, with 15 sites a nm² and nothing fitted to measurements, ran from the clean face for up to 100 cycles. Residues can go on building up for thousands, so even a growth that isn't marked as still changing may later fall, or stop. By-products never return, one with a metal, Si or B but no C or H leaves no faster than its vapour pressure in that functional allows (where it isn't also a reactant, and the calculated solids and 100 Pa of O2 can make it up; RPBE's is often many powers of ten above the others', and can give false etching), and the face keeps its structure. In a cycle, residues stay on top and block the face, and a solid that their chemical potentials favour is only noted. The precursor was also run by itself, on the steps that all its cycles on this face share, and once more with its metal's carbides, nitrides, oxides and phosphides free to grow and one atomic layer of the film within reach. Any carbon of its own can also become graphite, with no barrier, in a third such run, and in no other. In those three its own O, and its N except on a nitride, are crowded as its other fragments are. No other solid has a surface of its own, so the model can miss the growth of an oxide that ends a real window. The cycles ended sooner only where they repeated exactly, or were very slow to integrate. Any others are marked as still changing if their deposit varied by over 5% plus 0.005 atoms a nm² in the last 30, unless they swing. A swing's mean can depend on the time steps. Bare foreign adatoms that are under 1e-20 a site name no solid, unless the face also holds islands of them, or bare carbon chains.", "crowding": "A fragment's binding weakens as in DFT's layers of it, or of one with the same two or more atoms other than H, and steeply beyond the densest, which a small cell can make too sharp for a large ligand. Any other, and NH3, is raised by the layer's spreading pressure times its van der Waals footprint, and if it's volatile by at most its binding. Any attraction in DFT's layers is left out, unless single atoms gather into islands. A gas with a calculated vapour pressure counts as volatile above 1e-4 Pa, a sharp switch that can itself start or stop the growth. Only this cycle's own layers lend their curves, so another cycle on this face may crowd the same fragment differently. A molecule that may lie on top of the layer takes almost no room, so one that evaporates slowly can pile up past a layer. A metal complex's saddle is raised as its reactants are, and any other by the mean of its two sides. There are no hydrogen bonds between unlike species, so NH3 and H2O are hindered too much. In 5678 of our rev-vdW-DF2 calculations of a fragment or a saddle in a layer of another, made after this rule was chosen, the mean rise was 0.52 eV, and 0.80 eV by this rule, whose mean error was 0.50 eV (77% of the rises' mean size). 40% of those layers were of O, CO, Cl or F, and 75% on pure metals. A full layer can jam, since a step's products need their whole size in it, which can give a false lack of growth. Growth can be very sensitive to those sizes: making one residue 7% smaller cut one cycle's a hundredfold, and giving fragments that differ only in H their own sizes, in place of one, moved some onsets by over 200 K, in several functionals alike. The model also assumes that H crowds only H, that bare metal atoms crowd only each other, that a co-reactant's own O, N, halogen, Si, B, Al or Zn species crowd only each other (but for O beside a halide or oxide precursor), and that all the rest crowd each other. In DFT's layers those groups do crowd each other. The assumption stands in for a real layer's defects and for reactions on top of it, so the groups' amounts can add up to more than a real face holds. One further run has a single group."}, "checks_against_measurements": ["This model missed our pass mark against published processes (70% of each outcome right, and temperatures within 50 K, better than guessing their median and 75% in order). So did an earlier version, whose cases guided its changes. It ran at its own doses, on flat faces, and is fitted to no case, but wasn't built blind to any. Growth counted, self-limited or not, at any temperature that the paper tried, unless one foreign solid stayed favoured. The figures are rev-vdW-DF2's. Its new cases are too few for a pass. Of 6 processes that grew the metal, it grew it in 3, but all of those are just old cases with one more dose. In 6 that grew an oxide or a nitride, it grew no metal, but nothing else either. For 7 precursors, its temperatures of decomposition were a mean 219 K from the published ones (42% of the absolute temperature; +162 K with its sign), or 120 K (23%; +40 K) if their carbon can become graphite, against 85 K for guessing their median. Many of the published ones are only upper bounds, and one is disputed. On the old cases, which are no test of the changes, it grew the metal in 19 of the 24 that did (RPBE in 4, and rev-vdW-DF2 in 2 if every adsorbate crowds every other), and wrongly in 3 of the 11 that didn't. It was off by 78 K (16%; +58 K) in 18 lowest reported temperatures of growth, against 47 K for guessing, and by 267 K (50%; +255 K) in 8 of decomposition, or 126 K (24%; +37 K) with graphite, against 86 K. Temperatures outside 50 to 650 °C count as those ends, and without graphite 9 of the 15 precursors didn't decompose below 650 °C. Most of the processes that grew the metal burn the ligands of Ru, Rh or Ir, and none confirms the model's growth from a chloride, or of a silicide or an aluminide.", "The model also missed our pass mark on published processes for Co, Cu, Ni, Pt, W and four nitrides, with no silicide or aluminide among them. They were listed beforehand, but the model was then changed after runs on closely related cycles, and a few weren't calculated. In rev-vdW-DF2 it grew the metal in 13 of 15 that did (7 if every adsorbate crowds every other, and 4 in RPBE), though two of those were only a Cu precursor's own decomposition. The count stayed at 13 until more of nitrogen's steps were added, which made it 14, but that came after these results had been seen, so the gain is no test. It grew the metal in just 2 of 12 more that had been set aside as poorer tests. It grew a conducting nitride in 2 of 10 that did, and only from 450 °C. Of 28 that gave an oxide, another nitride or nothing, it wrongly grew the conductor in 11 (4 with that crowding), and nothing in 14. With O₂ or O₃ as the only co-reactant, all 12 processes of Co, Cu, Ni and W really gave oxides, but it gave the metal in 7. It was off by a mean 122 K (23% of the absolute temperature; +89 K with its sign) in 11 lowest reported temperatures of growth, most of all on the nitrides, against 79 K for guessing their median. In 11 temperatures of decomposition, many only bounds and none on Cu or Ni, it was off by 264 K (51%; +264 K), or 135 K (26%; +84 K) with graphite, against 66 K. Those figures count as 650 °C the 2 that didn't grow below that, and the 7 that didn't decompose (1 with graphite).", "Against the tabulated enthalpies of 26 whole reactions of 12 precursors (halides, carbonyls and RuO₄), for each molecule of precursor, the mean absolute error was 1.57 eV (47% of the mean size) in rev-vdW-DF2, 1.59 (47%) in r²SCAN+rVV10, 1.94 (57%) in optB88-vdW and 1.76 (52%) in RPBE. Every one was too far uphill in every method, so the methods' spread doesn't show this error. VASP repeated three of them in all but RPBE, and was a further 0.05 to 0.36 eV uphill (2% to 13% of the error). In rev-vdW-DF2, 93 differences between them of over 0.3 eV (5.1 on average) were 15% off, and 95% had the right sign. So rev-vdW-DF2 missed our pass mark (0.5 eV and 15%). For 3 that burn two precursors' ligands, the mean absolute error was 5.53 eV (8.9% of the mean size) in rev-vdW-DF2, 4.46 (7.1%) in r²SCAN+rVV10, 5.67 (9.1%) in optB88-vdW and 4.88 (7.8%) in RPBE. So rev-vdW-DF2 missed our pass mark (the same).", "Against 15 barriers of small molecules on Ru, Rh, Ir and NiAl, derived from measurements (three are those of functionals that match molecular beams, one of them RPBE), the mean absolute error was 0.41 eV (46% of the mean size) in rev-vdW-DF2, 0.50 (55%) in r²SCAN+rVV10, 0.35 (39%) in optB88-vdW and 0.16 (18%) in RPBE. On average rev-vdW-DF2 put the 7 from the gas 0.56 eV (77%) too low, the 5 splittings on the surface 0.29 eV (31%) too low and the 3 recombinations 0.28 eV (22%) too high. In rev-vdW-DF2, 29 differences between them of over 0.2 eV (0.87 on average) were 58% off, and 86% had the right sign. So rev-vdW-DF2 missed our pass mark (0.2 eV and 25%, with differences under 50% off and 85% right in sign). RPBE met it. Trends between faces are barely tested. No measured case had a halogen, a precursor or a large ligand, or was on Mo or a silicide.", "Against 9 binding energies of H, O and small molecules on Ru, Rh and Ir, derived from measurements, the mean absolute error was 0.33 eV (29% of the mean size) in rev-vdW-DF2, 0.49 (43%) in r²SCAN+rVV10, 0.33 (29%) in optB88-vdW and 0.29 (25%) in RPBE. In rev-vdW-DF2, all of them were too strong. RPBE's error is mostly that of NH₃ and two alkanes, which it binds too weakly or not at all. In rev-vdW-DF2, 7 differences between them of over 0.2 eV (0.61 on average) were 25% off, and 100% had the right sign. So rev-vdW-DF2 missed our pass mark (0.2 eV and 25%, with differences under 50% off and 85% right in sign). Trends between faces are barely tested. No measured case had a halogen, a precursor or a large ligand, or was on Mo or a compound."], "this_network": {"fragments": 20, "steps": {"with a saddle": 25, "with an estimated top": 1, "dropped, since a fragment of theirs falls apart by itself": 3}, "layers": 6}, "how_steps_are_given": "Each functional's list is the reaction energy and the barrier (electronic, in eV), and log10 of the rate constant per second at 200, 300 and 400 °C. All are for the bare face, and count from reactants that lie apart, so crowding changes them. A rate is the constant times each reactant's coverage, and a landing's is for one site at its dose's pressure. The bonds and the prefactor are rev-vdW-DF2's, and the prefactor goes with the electronic barrier at 300 °C. The lists of fastest steps rank only scissions, chosen transfers and desorption, and not additions or most other reverse steps, which may be faster.", "cycle": {"simulation": "rev-vdW-DF2's at 350 °C", "outcome": "self-limited growth", "its last cycle's balance for each Mo atom, to two figures, without traces but with side reactions, which an endless supply of gas can make huge": "MoCl4(g) + 5700 NH3(g) → Mo(s) + 8600 H2(g) + 2800 N2(g) + 4 HCl(g)", "route": "One closed route along that cycle's net flows, for one unit of Mo. Others run beside it, so its net reaction needn't be the balance.", "net": {"reaction": "MoCl4(g) + 4/3 NH3(g) → Mo(s) + 2/3 N2(g) + 4 HCl(g)", "electronic energy, and free energy at 200, 300 and 400 °C with each gas at 1 bar, in eV": {"rev-vdW-DF2": [1.59, -0.12, -0.39, -0.67], "r²SCAN+rVV10": [2.16, 0.45, 0.18, -0.1], "optB88-vdW": [1.83, 0.12, -0.15, -0.43], "RPBE": [1.76, 0.06, -0.22, -0.5]}, "agreement": "The functionals disagree on the sign at 300 °C, where they differ by up to 0.57 eV, or 243% of its mean size.", "by_other_methods": {"about": "Enthalpy at 298 K, partly from measurement. The gases and the solid's free atoms are in each method, in Gaussians, with rev-vdW-DF2's vibrations. The atoms condense by their elements' measured enthalpies of sublimation (CRC Handbook, 2000), and a compound forms from its elements in rev-vdW-DF2. It has no spin–orbit coupling, whose lowering of a heavy atom would put deposition further downhill. No rate or simulation uses it. Against the tabulated enthalpies of 12 reductions of gaseous halides and oxides by H₂, the mean absolute error was 0.46 eV (20% of the mean size) in ωB97M-V, 0.55 (23%) in ωB97M(2) and 0.35 (15%) in CCSD(T). So ωB97M-V missed our pass mark (0.5 eV and 15%). On the 26 reactions by which the slabs' methods were checked, the mean absolute error was 0.72 eV (21% of the mean size) in ωB97M-V, 0.85 (25%) in ωB97M(2) and 0.32 (9.4%) in CCSD(T). On the 3 that burn ligands, the mean absolute error was 1.68 eV (2.7% of the mean size) in ωB97M-V, 1.68 (2.7%) in ωB97M(2) and 0.32 (2.1%) in CCSD(T) (on the 1 that gave a value). No scored case had Rh or Ir.", "enthalpy_at_25_°C_eV": {"CCSD(T)": 0.02, "ωB97M-V": 0.2, "ωB97M(2)": 0.32}}}, "doses": [{"dose": "MoCl4", "sum": "MoCl4(g) → MoCl3* + Cl*", "steps": [{"step": "MoCl4(g) → MoCl4*", "rev-vdW-DF2": [-5.66, 0.0, 3.7, 3.7, 3.6], "r²SCAN+rVV10": [-5.83, 0.0, 3.7, 3.7, 3.6], "optB88-vdW": [-5.66, 0.0, 3.7, 3.7, 3.6], "RPBE": [-3.8, 0.0, 3.7, 3.7, 3.6]}, {"step": "MoCl4* → MoCl2* + 2 Cl*, with no saddle by assumption", "note": "Many starts of MoCl4* fell apart as they relaxed on the learned potential PET-MAD, so the simulation lets it split and rejoin with no saddle, beside any path that has one. DFT didn't test that.", "reaction_energy_eV": {"rev-vdW-DF2": -2.3, "r²SCAN+rVV10": -2.51, "optB88-vdW": -2.18, "RPBE": -2.43}}, {"step": "MoCl2* + Cl* → MoCl3*", "rev-vdW-DF2": [0.18, 0.43, 7.7, 8.5, 9.1], "r²SCAN+rVV10": [0.24, 0.51, 6.8, 7.8, 8.4], "optB88-vdW": [0.18, 0.4, 8.1, 8.8, 9.3], "RPBE": [0.14, 0.32, 8.9, 9.5, 9.9], "bonds_at_the_saddle": "Mo–Cl 3.53 Å", "log10_prefactor": 12.3}]}, {"dose": "NH3", "sum": "MoCl3* + 4/3 NH3(g) + Cl* → Mo(s) + 2/3 N2(g) + 4 HCl(g)", "steps": [{"step": "MoCl3* → MoCl2* + Cl*", "rev-vdW-DF2": [-0.18, 0.25, 10.2, 10.7, 11.0], "r²SCAN+rVV10": [-0.24, 0.28, 9.9, 10.4, 10.7], "optB88-vdW": [-0.18, 0.21, 10.5, 10.9, 11.2], "RPBE": [-0.14, 0.18, 10.9, 11.3, 11.5], "bonds_at_the_saddle": "Mo–Cl 3.53 Å", "log10_prefactor": 12.8}, {"step": "MoCl2* → MoCl* + Cl*", "rev-vdW-DF2": [-0.03, 0.23, 10.2, 10.7, 11.0], "r²SCAN+rVV10": [-0.07, 0.24, 10.1, 10.6, 10.9], "optB88-vdW": [-0.03, 0.24, 10.2, 10.6, 10.9], "RPBE": [0.03, 0.34, 9.1, 9.7, 10.2], "bonds_at_the_saddle": "Mo–Cl 3.09 Å", "log10_prefactor": 12.7}, {"step": "NH3(g) → NH3*", "times": "4/3", "rev-vdW-DF2": [-1.09, 0.0, 5.3, 5.2, 5.2], "r²SCAN+rVV10": [-1.2, 0.0, 5.3, 5.2, 5.2], "optB88-vdW": [-1.09, 0.0, 5.3, 5.2, 5.2], "RPBE": [-0.68, 0.0, 5.3, 5.2, 5.2]}, {"step": "MoCl* → Mo* + Cl*", "rev-vdW-DF2": [0.15, 0.39, 8.5, 9.2, 9.7], "r²SCAN+rVV10": [0.15, 0.41, 8.2, 9.0, 9.5], "optB88-vdW": [0.14, 0.39, 8.5, 9.2, 9.7], "RPBE": [0.24, 0.52, 7.1, 8.1, 8.7], "bonds_at_the_saddle": "Mo–Cl 3.20 Å", "log10_prefactor": 12.6}, {"step": "NH3* → NH2* + H*", "times": "4/3", "rev-vdW-DF2": [-0.69, 0.8, 5.3, 6.5, 7.3], "r²SCAN+rVV10": [-0.8, 0.83, 4.9, 6.2, 7.1], "optB88-vdW": [-0.7, 0.84, 4.9, 6.2, 7.0], "RPBE": [-0.55, 0.96, 3.6, 5.0, 6.1], "bonds_at_the_saddle": "N–H 1.39 Å", "log10_prefactor": 13.5}, {"step": "NH2* → NH* + H*", "times": "4/3", "rev-vdW-DF2": [-0.28, 1.0, 4.3, 5.8, 6.8], "r²SCAN+rVV10": [-0.28, 1.1, 3.2, 4.9, 6.1], "optB88-vdW": [-0.22, 1.07, 3.4, 5.1, 6.3], "RPBE": [-0.03, 1.14, 2.8, 4.5, 5.8], "bonds_at_the_saddle": "N–H 1.50 Å", "log10_prefactor": 14.5}, {"step": "NH* → H* + N*", "times": "4/3", "rev-vdW-DF2": [-0.36, 0.77, 6.6, 7.8, 8.6], "r²SCAN+rVV10": [-0.41, 0.8, 6.4, 7.6, 8.5], "optB88-vdW": [-0.37, 0.84, 6.0, 7.3, 8.2], "RPBE": [-0.4, 0.75, 6.9, 8.0, 8.8], "bonds_at_the_saddle": "N–H 1.36 Å", "log10_prefactor": 14.6}, {"step": "Cl* + H* → HCl(g)", "times": "4", "note": "No minimum was found for HCl*, whose pieces stand for it.", "rev-vdW-DF2": [2.69, 2.69, -13.6, -8.6, -5.2], "r²SCAN+rVV10": [3.01, 3.01, -17.0, -11.4, -7.6], "optB88-vdW": [2.73, 2.73, -14.0, -9.0, -5.5], "RPBE": [2.17, 2.17, -8.0, -4.0, -1.3], "log10_prefactor": 15.0}, {"step": "2 N* → N2*", "times": "2/3", "rev-vdW-DF2": [1.75, 1.91, -6.9, -3.4, -0.9], "r²SCAN+rVV10": [1.78, 1.98, -7.8, -4.1, -1.5], "optB88-vdW": [1.78, 1.94, -7.2, -3.7, -1.1], "RPBE": [1.71, 1.89, -6.8, -3.3, -0.8], "bonds_at_the_saddle": "N–N 1.68 Å", "log10_prefactor": 13.3}, {"step": "N2* → N2(g)", "times": "2/3", "rev-vdW-DF2": [1.41, 1.41, 1.6, 4.1, 5.9], "r²SCAN+rVV10": [1.54, 1.54, 0.1, 2.9, 4.9], "optB88-vdW": [1.26, 1.26, 3.2, 5.4, 7.0], "RPBE": [0.43, 0.43, 12.0, 12.7, 13.1], "log10_prefactor": 16.5}, {"step": "Mo* → Mo(s)", "reaction_energy_eV": {"rev-vdW-DF2": -0.21, "r²SCAN+rVV10": -0.24, "optB88-vdW": -0.19, "RPBE": -0.17}}]}]}, "competing_reactions": {"fastest_steps_of_each_reactant_and_ligand": {"MoCl4*": [{"step": "MoCl4* → MoCl2* + 2 Cl*, with no saddle by assumption", "values": "as above"}, {"step": "MoCl4* → MoCl3* + Cl*", "note": "In DFT further bonds parted beyond its top.", "rev-vdW-DF2": [-2.11, 0.07, 11.5, 11.7, 11.7], "r²SCAN+rVV10": [-2.27, 0.06, 11.6, 11.7, 11.8], "optB88-vdW": [-2.0, 0.1, 11.2, 11.4, 11.5], "RPBE": [-2.28, 0.11, 11.1, 11.3, 11.4], "bonds_at_the_saddle": "Mo–Cl 2.63 Å", "log10_prefactor": 12.3}, {"step": "MoCl4* → MoCl4(g)", "rev-vdW-DF2": [5.66, 5.66, -41.3, -31.0, -23.8], "r²SCAN+rVV10": [5.83, 5.83, -43.1, -32.5, -25.1], "optB88-vdW": [5.66, 5.66, -41.3, -31.0, -23.8], "RPBE": [3.8, 3.8, -21.5, -14.7, -9.9], "log10_prefactor": 18.7}], "NH3*": [{"step": "NH3* + N* → NH2* + NH*", "rev-vdW-DF2": [-0.32, 0.49, 8.3, 8.9, 9.4], "r²SCAN+rVV10": [-0.39, 0.53, 7.9, 8.6, 9.1], "optB88-vdW": [-0.33, 0.5, 8.2, 8.8, 9.3], "RPBE": [-0.14, 0.64, 6.7, 7.6, 8.2], "bonds_at_the_saddle": "N–H 1.21 Å, N–H 1.47 Å", "log10_prefactor": 13.2}, {"step": "NH3* + NH* → 2 NH2*", "rev-vdW-DF2": [-0.41, 0.51, 8.0, 8.7, 9.2], "r²SCAN+rVV10": [-0.53, 0.51, 8.0, 8.7, 9.2], "optB88-vdW": [-0.48, 0.45, 8.6, 9.2, 9.6], "RPBE": [-0.51, 0.36, 9.6, 10.0, 10.3], "bonds_at_the_saddle": "N–H 1.33 Å, N–H 1.28 Å", "log10_prefactor": 13.2}, {"step": "NH3* → NH2* + H*", "values": "as above"}, {"step": "NH3* → NH3(g)", "rev-vdW-DF2": [1.09, 1.09, 4.3, 6.1, 7.3], "r²SCAN+rVV10": [1.2, 1.2, 3.1, 5.1, 6.5], "optB88-vdW": [1.09, 1.09, 4.3, 6.1, 7.3], "RPBE": [0.68, 0.68, 8.6, 9.7, 10.4], "log10_prefactor": 15.7}]}, "the_precursor_alone": {"about": "One dose and purge of the precursor on the clean face at 400 °C, in rev-vdW-DF2's simulation.", "gases_given_off_less_taken_up_per_nm2": {"MoCl4(g)": -2.5}, "left_on_each_nm2": {"MoCl3*": 3.1, "Mo*": 0.97, "Cl*": 0.58}, "one_of_its_routes": "1/3 Mo(s) + MoCl4(g) → 4/3 MoCl3*", "steps": [{"step": "MoCl4(g) → MoCl4*", "values": "as above"}, {"step": "MoCl4* → MoCl2* + 2 Cl*, with no saddle by assumption", "values": "as above"}, {"step": "MoCl2* + Cl* → MoCl3*", "times": "4/3", "values": "as above"}, {"step": "Mo(s) → Mo*", "times": "1/3", "reaction_energy_eV": {"rev-vdW-DF2": 0.21, "r²SCAN+rVV10": 0.24, "optB88-vdW": 0.19, "RPBE": 0.17}}, {"step": "Mo* + Cl* → MoCl*", "times": "1/3", "rev-vdW-DF2": [-0.15, 0.24, 9.7, 10.1, 10.4], "r²SCAN+rVV10": [-0.15, 0.26, 9.4, 9.9, 10.3], "optB88-vdW": [-0.14, 0.25, 9.5, 10.0, 10.3], "RPBE": [-0.24, 0.27, 9.3, 9.8, 10.2], "bonds_at_the_saddle": "Mo–Cl 3.20 Å", "log10_prefactor": 12.2}, {"step": "MoCl* + Cl* → MoCl2*", "times": "1/3", "rev-vdW-DF2": [0.03, 0.26, 9.4, 9.9, 10.3], "r²SCAN+rVV10": [0.07, 0.3, 9.0, 9.5, 9.9], "optB88-vdW": [0.03, 0.27, 9.3, 9.8, 10.2], "RPBE": [-0.03, 0.3, 9.0, 9.5, 9.9], "bonds_at_the_saddle": "Mo–Cl 3.09 Å", "log10_prefactor": 12.2}]}, "by_thermodynamics": {"about": "Each reactant's most favourable overall reaction by itself or with the film, whatever its rate, among the calculated solids and this network's gases, by rev-vdW-DF2's free energy at 300 °C.", "MoCl4": {"reaction": "Mo(s) + MoCl4(g) → 2 MoCl2(s)", "electronic energy, and free energy at 200, 300 and 400 °C with each gas at 1 bar, in eV": {"rev-vdW-DF2": [-2.56, -1.34, -1.11, -0.87], "r²SCAN+rVV10": [-2.52, -1.3, -1.07, -0.83], "optB88-vdW": [-2.7, -1.48, -1.25, -1.01], "RPBE": [-1.09, 0.12, 0.36, 0.59]}, "agreement": "The functionals disagree on the sign at 300 °C, where they differ by up to 1.61 eV, or 170% of its mean size."}, "NH3": {"reaction": "2 Mo(s) + NH3(g) → Mo2N(s) + 3/2 H2(g)", "electronic energy, and free energy at 200, 300 and 400 °C with each gas at 1 bar, in eV": {"rev-vdW-DF2": [-0.29, -0.78, -0.82, -0.86], "r²SCAN+rVV10": [-0.12, -0.61, -0.64, -0.69], "optB88-vdW": [-0.35, -0.84, -0.88, -0.92], "RPBE": [0.37, -0.12, -0.16, -0.2]}, "agreement": "The functionals agree on the sign at 300 °C, where they differ by up to 0.72 eV, or 115% of its mean size."}}, "decomposition_in_the_gas": {"method": "Single points in Gaussian bases in our DFT code, on PBE0-D3(BJ) structures, for the single steps that a search with the learned potential OrbMol-v2 found likeliest. Saddles have transition-state theory's rates, and bonds that break without one a ceiling, from rejoining at every collision. The rates are for 10 Pa of the vapour in 100 Pa of N2, and are forward ones alone, so less is lost where the products rejoin. Surfaces, chains and routes of several steps aren't counted, and can be far faster. Against 5 measured rates of silanes' and aluminium alkyls' eliminations at high pressure, the rates were off by a mean factor of 18.1 in ωB97M-V, 19.8 in PBE0-D3(BJ) and 86.0 in r²SCAN-D4. As free-energy barriers, in ωB97M-V, 8 differences between them of over 0.2 eV (0.68 on average) were 29% off, and 100% had the right sign. So ωB97M-V missed our pass mark (tenfold, with differences under 50% off and 85% right in sign). No transition metal's rate was checked, nor the slowing at low pressure. These rates aren't in the simulation.", "MoCl4": {"fastest_at_400_°C": "MoCl4 → MoCl3 + Cl", "log10 of a ceiling on the calculated channels' forward rate per second at 200, 300 and 400 °C": {"ωB97M-V": [-19.1, -13.3, -9.4], "PBE0-D3(BJ)": [-20.2, -14.2, -10.2], "r²SCAN-D4": [-22.6, -16.1, -11.7], "ωB97M(2)": [-20.0, -14.1, -10.0], "CCSD(T)": [-18.8, -13.1, -9.2]}}, "NH3": {"fastest_at_400_°C": "NH3 → NH2 + H", "log10 of a ceiling on the calculated channels' forward rate per second at 200, 300 and 400 °C": {"ωB97M-V": [-38.2, -29.6, -23.6], "PBE0-D3(BJ)": [-36.8, -28.6, -22.7], "r²SCAN-D4": [-36.3, -28.1, -22.3], "ωB97M(2)": [-38.4, -29.8, -23.8], "CCSD(T)": [-37.9, -29.4, -23.5]}}}}, "simulated_growth": {"about": "Simulated every 25 °C. Growth is the metal's atoms a nm² in the last cycle, and counts from 0.15. It's unlimited, as in chemical vapour deposition, if it's over 30 or if a dose of the precursor by itself still deposits over a quarter as much after 200 to 1,900 s of it, on the shared steps, which lack any traps or routes that this cycle's add. That deposit may then still be changing, by tenfold or more. What one reactant deposits otherwise is named at about that share, and etching is a net loss of the metal. Such rates assume an endless supply of gas. Self-limited growth needn't be saturated, since the cycle may clear the residues that stop a reactant by itself. A window is where growth is self-limited, the metal's share of the deposit is within 9 at.% of the film's, the precursor doesn't go on depositing with its residues, and no foreign solid is named. One is named only if it's favoured at the end of every dose (in unlimited growth, of the precursor's), among the elements and the incomplete set of compounds, nearly all binary, that were calculated. The face also has to hold over one atom a nm² of each of its foreign elements, even if only in whole ligands, so a solid may be favoured within a window too. Of several, the one that gains most for each of its atoms is named, though another may be more stable. All four functionals put every checked deposition from a halide, a carbonyl or RuO4 too far uphill, by about half of its enthalpy's mean size, so a lack of growth, or etching, may be false even where they agree.", "doubt": "Up to 400 °C the film is etched as MoCl3 in only some functionals (375 to 400 °C in RPBE), so that may be their error. At 375 °C that gas's vapour pressure is about 1e-4 Pa in rev-vdW-DF2, 1e-5 Pa in r²SCAN+rVV10, 1e-5 Pa in optB88-vdW and 1e8 Pa in RPBE. Near or below the simulated amounts of N*, DFT's layers rebuild the face or react, so their saturation is unsure, and a real face may go on reacting. Whether rev-vdW-DF2 has a window rests on which adsorbates are assumed to crowd each other.", "rev-vdW-DF2": {"outcomes": {"50 to 225 °C": "no growth of Mo, with solid MoN favoured", "250 to 275 °C": "no growth of Mo, with solid Mo2N favoured", "300 to 550 °C": "self-limited growth", "575 °C": "no growth of Mo", "600 to 650 °C": "etching"}, "°C": [100, 150, 200, 250, 300, 350, 400], "Mo in a cycle": [0, 0, 0.037, 0.074, 0.16, 0.35, 0.78], "Mo from the precursor alone": [0, 0, 0, -0.037, 0, 0, 0], "at_275_°C_where_the_cycles_give_no_growth": {"left_on_each_nm2": {"N*": 8.9, "MoCl3*": 2.3, "Cl*": 1.9, "Mo*": 0.43}, "most_limiting_step": "Cl* + H* → HCl(g), in the dose and purge of NH3. Its barrier on the bare face is 2.69 eV. Made ten times faster both ways, it raises the growth a few cycles later from 0.1 to 0.18, the most of 12 tried that pile up no residue. Over the last 20 of 200 more cycles the mean growth is 0.18 with that haste, and 0.1 without."}}, "r²SCAN+rVV10": {"outcomes": {"50 to 275 °C": "no growth of Mo, with solid MoN favoured", "300 to 325 °C": "no growth of Mo", "350 to 475 °C": "self-limited growth", "500 °C": "no growth of Mo", "525 to 650 °C": "etching"}, "°C": [100, 150, 200, 250, 300, 350, 400], "Mo in a cycle": [0, 0, 0.024, 0.046, 0.072, 0.17, 0.55], "Mo from the precursor alone": [0, 0, 0, -0.0061, -0.23, -0.005, -0.021], "at_325_°C_where_the_cycles_give_no_growth": {"left_on_each_nm2": {"N*": 8.7, "Cl*": 2.4, "MoCl3*": 2.0, "Mo*": 0.33}, "most_limiting_step": "Cl* + H* → HCl(g), in the dose and purge of NH3. Its barrier on the bare face is 3.01 eV. Made ten times faster both ways, it raises the growth a few cycles later from 0.11 to 0.21, the most of 10 tried that pile up no residue. Over the last 20 of 200 more cycles the mean growth is 0.21 with that haste, and 0.11 without."}}, "optB88-vdW": {"outcomes": {"50 to 275 °C": "no growth of Mo, with solid MoN favoured", "300 to 325 °C": "no growth of Mo", "350 to 525 °C": "self-limited growth", "550 °C": "no growth of Mo", "575 to 650 °C": "etching"}, "°C": [100, 150, 200, 250, 300, 350, 400], "Mo in a cycle": [0, 0, 0.023, 0.038, 0.083, 0.24, 0.53], "Mo from the precursor alone": [0, 0, 0, -0.079, -0.026, 0, -0.013], "at_325_°C_where_the_cycles_give_no_growth": {"left_on_each_nm2": {"N*": 8.3, "Cl*": 3.2, "MoCl3*": 1.6, "Mo*": 0.81}, "most_limiting_step": "Cl* + H* → HCl(g), in the dose and purge of NH3. Its barrier on the bare face is 2.73 eV. Made ten times faster both ways, it raises the growth a few cycles later from 0.14 to 0.24, the most of 10 tried that pile up no residue. Over the last 20 of 200 more cycles the mean growth is 0.24 with that haste, and 0.14 without."}}, "RPBE": {"outcomes": {"50 to 175 °C": "no growth of Mo", "200 to 350 °C": "self-limited growth", "375 to 650 °C": "etching"}, "°C": [100, 150, 200, 250, 300, 350, 400], "Mo in a cycle": [0, 0.014, 0.16, 0.3, 0.41, 0.26, -1.4], "Mo from the precursor alone": [0, -0.092, 0, 0, -0.077, -0.53, -2.3], "at_175_°C_where_the_cycles_give_no_growth": {"left_on_each_nm2": {"N*": 8.6, "MoCl3*": 3.3, "Mo*": 0.44}, "most_limiting_step": "NH3* + N* → NH2* + NH*, in the dose and purge of NH3. Its barrier on the bare face is 0.64 eV. Made ten times faster both ways, it raises the growth a few cycles later from 0.056 to 0.17, the most of 8 tried that pile up no residue. Over the last 20 of 200 more cycles the mean growth is 0.17 with that haste, and 0.056 without."}}, "rev-vdW-DF2, if every adsorbate crowds every other": {"50 to 225 °C": "no growth of Mo, with solid MoCl2 favoured", "250 to 500 °C": "no growth of Mo", "525 to 575 °C": "etching", "600 °C": "self-limited growth", "625 to 650 °C": "etching"}, "rev-vdW-DF2, if a metal atom can join or leave the film with one halogen, as at a kink": {"50 to 225 °C": "no growth of Mo, with solid MoN favoured", "250 to 275 °C": "no growth of Mo, with solid Mo2N favoured", "300 to 550 °C": "self-limited growth", "575 °C": "no growth of Mo", "600 to 650 °C": "etching"}}, "one_simulated_cycle": {"about": "Cycle 4 of rev-vdW-DF2's simulation at 350 °C, on each nm². Only the largest amounts are given.", "doses": [{"dose": "MoCl4", "gases_given_off_less_taken_up": {"MoCl4(g)": -0.35, "N2(g)": 0.12}, "left_after_its_purge": {"N*": 7.6, "MoCl3*": 2.5, "Cl*": 1.4, "Mo*": 0.72}}, {"dose": "NH3", "gases_given_off_less_taken_up": {"H2(g)": 3000, "NH3(g)": -2000, "N2(g)": 1000, "HCl(g)": 1.4}, "left_after_its_purge": {"N*": 7.8, "Cl*": 4.9, "MoCl3*": 0.83, "Mo*": 0.72}}]}, "simulated_window_up_to_400_°C": {"rev-vdW-DF2": "300 to 400 °C", "r²SCAN+rVV10": "350 to 400 °C", "optB88-vdW": "350 to 400 °C", "RPBE": "200 to 350 °C", "agreement": "All have one, and share 350 °C.", "rev-vdW-DF2, if every adsorbate crowds every other": "none", "rev-vdW-DF2, if a metal atom can join or leave the film with one halogen, as at a kink": "300 to 400 °C", "caveat": "Within rev-vdW-DF2's window, a long dose of the precursor by itself favours solid MoCl2. It might go on decomposing on that solid, which the model can't show, so a real window may end far lower.", "solids_within_a_cycle": "At 350 °C rev-vdW-DF2 favours solid MoCl2 after MoCl4, by 0.15 eV an atom; and MoN after NH3, by 0.16 eV an atom. The model keeps such atoms on top, for another dose to remove, so a real film may be less pure, or that solid."}}